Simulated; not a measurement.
{"formula": "Sr2CaPd7Pt2", "space_group": "R-3m", "property": "relaxed structure and formation energy", "method": {"name": "r²SCAN", "program": "dft", "known_error": "On alloys and other crystals with few anions or none in our tests, it missed measured formation enthalpies by 0.05 eV per atom and volumes by 1.5% on average. Its competing phases and elements may have used any of our builds. Put on one zero, their energies agreed within 0.13 meV per atom in nine of ten, but about one magnetic run in fifty ended in another state."}, "notes": ["A learned potential took the relaxation's first steps, and DFT finished it. No distortion of lower symmetry was looked for, except any that an order of spins or orbitals brings, so the crystal may be unstable against one.", "The values with spin–orbit coupling rest on a further run, with no atom moved and the spins started along c. All the others leave it out.", "The hull is built from a list of measured and predicted phases of these elements, in the same method. Most of those were relaxed by a learned potential and then loosely by DFT, which in a few left the potential's cell as it was.", "In our tests the cohesive energies of 22 transition metals missed by 0.4 eV per atom on average, and a compound carries its elements' errors in proportion.", "The states at the Fermi level are averaged over about 0.1 eV.", "A label such as Pd1 counts that element's sites, in the structure's order.", "The formation energy is relative to fcc Sr (ferromagnetic in r²SCAN, unlike the real metal; the moments lower that metal by about 8 meV per Sr atom), fcc Ca, fcc Pd (ferromagnetic in r²SCAN, unlike the real metal; the moments lower that metal by about 10 meV per Pd atom) and fcc Pt.", "Our list of phases has no other structure of this formula, so none was compared."], "caution": "Some of these results are doubtful; see the notes after them.", "values": {"formation_energy_eV_per_atom": -0.54, "energy_above_hull_meV_per_atom": 95, "cohesive_energy_eV_per_atom": 4.35, "band_gap_eV": 0.0, "states_at_fermi_level_per_eV_per_atom": 0.81, "unenhanced_sommerfeld_coefficient_mJ_per_K2_per_mol_of_atoms": 1.9, "density_g_per_cm3": 9.8, "volume_Å3_per_atom": 19.07, "magnetic_order": "ferromagnetic", "kind_of_order_is_decided_in_this_method": false, "net_moment_μB_per_formula_unit": 0.9, "formation_energy_with_spin_orbit_eV_per_atom": -0.53, "band_gap_with_spin_orbit_eV": 0.0, "dimensions_of_bonding": 3, "is_polar": false, "nearest_neighbours_Å": {"Pd–Pt": 2.68, "Pd–Pd": 2.71, "Sr–Pd": 3.12, "Ca–Pt": 3.14}, "neighbours": {"Sr": "12 Pd (6 at 3.12, 3 at 3.23 and 3 at 3.40 Å), 3 Sr at 3.47 Å and 1 Ca at 3.73 Å", "Ca": "6 Pt at 3.14 Å, 12 Pd at 3.49 Å and 2 Sr at 3.73 Å", "Pd1": "6 Pd at 2.77 Å and 6 Sr at 3.23 Å [icosahedron]", "Pd2": "2 Pt at 2.68 and 2.71 Å, 5 Pd (2 at 2.71, 2 at 2.73 and 1 at 2.77 Å), 3 Sr (2 at 3.12 and 1 at 3.40 Å) and 2 Ca at 3.49 Å [icosahedron]", "Pt": "6 Pd (3 at 2.68 and 3 at 2.71 Å), 3 Ca at 3.14 Å and 3 Pt at 3.14 Å"}, "lowest_mixture_of_other_formulas": [{"formula": "Sr3Pd8Pt", "space_group": "R-3m", "share_of_atoms": 0.5, "formation_energy_eV_per_atom": -0.581, "structure_is_from": "OQMD"}, {"formula": "SrCa2Pd8Pt", "space_group": "R-3m", "share_of_atoms": 0.333, "formation_energy_eV_per_atom": -0.618, "structure_is_from": "OQMD"}, {"formula": "SrCa2Pd2Pt7", "space_group": "R-3m", "share_of_atoms": 0.167, "formation_energy_eV_per_atom": -0.831, "structure_is_from": "OQMD"}], "energy_above_that_mixture_meV_per_atom": 95}, "structure": {"cell": {"a": 5.437, "c": 26.816}, "sites": [["Sr", "6c", 0, 0, 0.1389], ["Ca", "3a", 0, 0, 0], ["Pd", "3b", 0, 0, 0.5], ["Pd", "18h", 0.166, 0.834, 0.2516], ["Pt", "6c", 0, 0, 0.3327]], "relaxed_in": "r²SCAN", "before_relaxation": {"source": "a calculated one from the Open Quantum Materials Database", "space_group": "R-3m", "cell": {"a": 5.472, "c": 26.968}, "sites": [["Sr", "6c", 0, 0, 0.1394], ["Ca", "3a", 0, 0, 0], ["Pd", "3b", 0, 0, 0.5], ["Pd", "18h", 0.1657, 0.8343, 0.2515], ["Pt", "6c", 0, 0, 0.3328]]}}, "notes_on_the_results": {"notes": ["The magnetic order is undecided, since the lowest states are too close to rank with confidence. DFT often gives a metal weak moments that the real one lacks, so this one's may not be real.", "Its states at the Fermi level have no value with spin–orbit coupling, since the ground state and the further runs with it and without it don't all have the same net moment, which may or may not be the coupling's doing.", "The moments vanish in a run with spin–orbit coupling, so the magnetic order that is given may exist only without it."]}, "run_times": {"relaxation_and_ground_state": ["The learned potential PET-MAD, first guess at the structure, which DFT may not use (12 atoms): 10 s on 4 vCPUs (AMD EPYC).", "r²SCAN single point, 8 runs (12 atoms): from 16 s (196 k-points, light settings) to 68 s (196 k-points, spin-polarised, light settings) on 4 vCPUs (Intel Xeon), summing to 4.8 min.", "r²SCAN single point, 2 runs (12 atoms, spin-polarised): 25 s (500 k-points) and 32 s (196 k-points, light settings) on 16 vCPUs.", "r²SCAN relaxation (12 atoms, 196 k-points, spin-polarised, 4 steps): 17 s on 16 vCPUs (Intel Xeon).", "r²SCAN single point with band energies (12 atoms, 500 k-points, bands at 98 k-points, spin-polarised): 83 s on 16 vCPUs (Intel Xeon).", "r²SCAN single point with density of states (12 atoms, 108 k-points, 864-point k-mesh for the density of states, spin-polarised): 26 s on 16 vCPUs (Intel Xeon).", "r²SCAN+SOC single point with density of states, 2 runs (12 atoms, 108 k-points, 864-point k-mesh for the density of states): 98 s to 3.6 min each on 16 vCPUs (Intel Xeon).", "r²SCAN+SOC single point with density of states (12 atoms, 108 k-points, 864-point k-mesh for the density of states): 12 min on 16 vCPUs (Intel Xeon).", "Together these used 5.7 vCPU-hours."]}}